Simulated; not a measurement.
{"formula": "Ba2SrYO4", "space_group": "P2/m", "property": "Bader charges", "method": {"name": "r²SCAN, with Bader's analysis of the density", "program": "our DFT code", "known_error": "In our tests on over 100 crystals, our DFT code's and VASP's mean charges of an element differed by 0.01 e in the median, and by about 0.3 e at most, in perchlorates, where our DFT code's match a calculation with all the electrons."}, "notes": ["Sites are numbered by element in the order of the structure's list, and are given only where an element's atoms differ by 0.05 e or more.", "A Bader charge is not an oxidation state: in a salt it's usually smaller, and in an alloy it also counts how the atoms share the space.", "Our own script averages the atoms' charges, and gives any maximum of the density on a bond between two like atoms of a non-metal or metalloid to those atoms.", "Electrons between the atoms, as in an electride, count as an atom's unless the density has a maximum there."], "values": {"mean_charges_e": {"Ba": 1.21, "Sr": 1.49, "Y": 2.12, "O": -1.51}, "charges_of_unlike_sites_e": {"Ba1": 1.13, "Ba2": 1.29}, "mean_basin_volumes_Å3": {"Ba": 24.8, "Sr": 16.6, "Y": 13.4, "O": 15.7}}, "structure": {"cell": {"a": 6.32, "b": 3.61, "c": 6.581, "beta": 108.51}, "sites": [["Ba", "1a", 0, 0, 0], ["Ba", "1e", 0.5, 0.5, 0], ["Sr", "1f", 0, 0.5, 0.5], ["Y", "1g", 0.5, 0, 0.5], ["O", "2m", 0.2634, 0, 0.708], ["O", "2n", 0.2866, 0.5, 0.2994]], "relaxed_in": "r²SCAN", "starting_structure": "a calculated one from the Alexandria database"}, "ground_state": {"method": "r²SCAN", "program": "our DFT code", "energy_above_hull_meV_per_atom": 78, "magnetic_order": "none"}, "run_times": {"this_property": ["Our DFT code, r²SCAN single point with Bader charges (8 atoms, 616 k-points): 13 s on 16 vCPUs (Intel Xeon)."]}}